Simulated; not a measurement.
{"formula": "Ta5Fe", "space_group": "C2/m", "property": "magnetic ground state among collinear orders", "method": {"name": "r²SCAN", "program": "dft", "known_error": "On metals of V to Ni other than oxides and halides in our tests, it told rightly whether a magnet has a net moment or is an antiferromagnet in 82 of 96, made strong magnets' net moments 14% too large on average, and gave moments to 13 of 22 that have no magnetic order. Its competing phases and elements may have used any of our builds. Put on one zero, their energies agreed within 0.13 meV per atom in nine of ten, but about one magnetic run in fifty ended in another state."}, "notes": ["The moments are spins alone, and a site's is that within a sphere whose radius is about 0.4 of its atom's shortest bond.", "A label such as Ta1 counts that element's sites, in the structure's order.", "The values with spin–orbit coupling rest on a further run, with no atom moved and the spins started along c. All the others leave it out.", "Moments that are too large can reverse the polarisation's sign, as they do in iron.", "r²SCAN puts the magnetic metals Cr, Fe and Co too low in energy beside many of their compounds, so one that has been made can seem unstable, most of all where that element is among its competing phases.", "In our tests r²SCAN made most magnetic metals' net moments too large, a few by over half. A weak moment can be several times too large, and even a large one may not be real."], "caution": "Some of these results are doubtful; see the notes after them.", "structure": {"cell": {"a": 10.259, "b": 3.25, "c": 6.405, "beta": 108.85}, "sites": [["Ta", "2a", 0, 0, 0], ["Ta", "4i", 0.3371, 0, 0.1774], ["Ta", "4i", 0.3409, 0, 0.6621], ["Fe", "2c", 0, 0, 0.5]], "relaxed_in": "r²SCAN", "starting_structure": "a calculated one from the Alexandria database"}, "values": {"magnetic_order": "ferromagnetic", "kind_of_order_is_decided_in_this_method": true, "net_moment_μB_per_formula_unit": 0.44, "magnetisation_T": 0.051, "site_moments_μB": {"Ta1": -0.04, "Ta2": -0.16, "Ta3": -0.15, "Fe": 1.64}, "spin_polarisation_at_fermi_level_percent": -2, "with_spin_orbit": {"sizes_of_spin_moments_μB": {"Ta": {"from": 0.04, "to": 0.16}, "Fe": 1.63}, "net_spin_moment_μB_per_formula_unit": 0.44}, "without_it_on_the_same_k_points": {"sizes_of_spin_moments_μB": {"Ta": {"from": 0.04, "to": 0.16}, "Fe": 1.62}, "net_spin_moment_μB_per_formula_unit": 0.41}, "list_of_orders": [{"order": "parallel spins on Fe", "energy_meV_per_magnetic_atom": 0}, {"order": "spins opposed in none of the Fe–Fe pairs at 3.25 Å, all at 5.39 Å and none at 6.40 Å", "energy_meV_per_magnetic_atom": 8.7}, {"order": "spins opposed in none of the Fe–Fe pairs at 3.25 Å, all at 5.39 Å and half at 6.40 Å", "energy_meV_per_magnetic_atom": 9.5}, {"order": "spins opposed in none of the Fe–Fe pairs at 3.25 Å, all at 5.39 Å and all at 6.40 Å", "energy_meV_per_magnetic_atom": 10.1}, {"order": "spins opposed in all of the Fe–Fe pairs at 3.25 Å, half at 5.39 Å and none at 6.40 Å", "energy_meV_per_magnetic_atom": 78}]}, "ground_state": {"method": "r²SCAN", "program": "dft", "energy_above_hull_meV_per_atom": 55}, "notes_on_the_results": {"notes": ["By their coarse meshes of k-points, the list's energies can be several meV off.", "The polarisation is averaged over about 0.1 eV, and is negative since it favours the minority spin.", "Another structure of this formula, one from Alexandria in space group P4/mmm, lies 17 meV per atom below the crystal.", "This is the lowest state found from 14 collinear starts. The list's distances and energies, per Fe, are from rougher runs with fewer k-points, on the structure relaxed from parallel spins. With the two compared states relaxed and with the full k-points, the best other state lies 8.6 meV per Fe higher. The list leaves out further states, from +13.0 up."]}}